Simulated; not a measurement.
{"formula": "Zr5Si2Sb2", "space_group": "Cmce", "property": "Mössbauer parameters", "of": {"nucleus": "121Sb"}, "method": {"name": "r²SCAN", "program": "dft", "known_error": "In our tests its isomer shifts missed 16 measured ones by 0.5 mm/s on average, and its quadrupole couplings missed 83 measured ones of various elements, three of them Sb's, by 10% in the median."}, "notes": ["The parameters are for atoms at rest. Velocities are for the γ ray of 37.13 keV. The coupling is eQVzz, for the ground level's tabulated quadrupole moment Q of −543 mb (Stone, IAEA, INDC(NDS)-0833, 2021).", "The isomer shift is against InSb, from the density at the nucleus by a straight line that is fitted to the measured shifts of 16 sites. In our tests that line put InSb itself at +0.47 mm/s, and not at zero. How well it ranks similar crystals hasn't been tested.", "Spin–orbit coupling is left out, which can move the gradients at and beside Sb. In our tests it moved some heavy elements' by next to nothing, and Bi's in Bi₂Se₃ by over half."], "structure": {"cell": {"a": 14.262, "b": 7.301, "c": 7.233}, "sites": [["Zr", "4a", 0, 0, 0], ["Zr", "16g", 0.1243, 0.1661, 0.3309], ["Si", "8f", 0, 0.1237, 0.6231], ["Sb", "8d", 0.2081, 0, 0]], "relaxed_in": "r²SCAN", "starting_structure": "a calculated one from the Alexandria database"}, "values": {"sites": {"Sb": {"isomer_shift_mm_per_s": 1.52, "quadrupole_coupling_mm_per_s": -3.19, "Vzz_1e21_V_per_m2": 7.27, "asymmetry": 0.54, "Vzz_axis": "at 76° to its shortest bond (to Zr)"}}}, "ground_state": {"method": "r²SCAN", "program": "dft", "energy_above_hull_meV_per_atom": 0, "magnetic_order": "none"}, "notes_on_the_results": {"notes": ["By Löwdin's projections, Sb's valence shell holds 1.51 s and 3.73 p electrons, of which the p orbital along the axis of Vzz holds 1.22 electrons, and the two across it 1.26 each on average. These counts move charge from anions to cations, so they compare only between sites with like neighbours, and to about 0.03 electron. In our tests an imbalance of under 0.2 electron followed the gradient poorly. In a few test crystals an s electron was worth about −19 mm/s of shift, and a p electron +1."]}, "run_times": {"this_property": ["r²SCAN single point with electric field gradients, 2 runs (18 atoms): 14 s (256 k-points) and 22 s (560 k-points) on 16 vCPUs (AMD EPYC).", "r²SCAN single point (18 atoms, 256 k-points): 21 s on 16 vCPUs (AMD EPYC).", "Together these used 15 vCPU-minutes."]}}